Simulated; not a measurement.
{"subject": "Diffusion of one Zr adatom on bare cubic TaN(100), distorted", "series": ["Adatoms on bare cubic TaN(100), distorted, in which the adatom changes", "Zr adatoms on bare faces of compounds and semiconductors, in which the substrate changes"], "substrate": "The cell has Ta₄₈N₄₈ and one adatom, in 12.41 × 12.41 Å at 90°, and is 20.4 Å high. The slab was cut from the bulk crystal, with 3 atomic layers. The lowest is held at the bulk's places. The best arrangements from annealing with the learned potential PET-MAD-S were at most 0.01 eV lower in DFT. Its lattice constants are r²SCAN+rVV10's. Real cubic TaN has vacancies. This perfect, thin slab distorts, which in r²SCAN+rVV10 lifts one top N in four and lowers the energy by about 0.17 eV for each top Ta. That pattern is this cell's, not a measured one, and another functional or an adsorbate can change it. The clean slab was relaxed in each semilocal method, also from one random shake, which found nothing lower by over 0.02 eV.", "method": {"rev-vdW-DF2": "Plane-wave PAW in the DFT code, with a cutoff of 510 eV (the middle of a smooth one), 3 × 3 k-points centred on Γ, Gaussian smearing of 0.15 eV extrapolated to zero, and a dipole correction. Sites and saddles were run without spin, unless a test of each found a lower magnetic state. Each site and saddle is converged to 0.03 eV/Å on DFT's own forces, and each saddle's DFT curvature along its path is negative or nearly zero, unless a doubt says otherwise. Forces had an SCF tolerance of 1e-6 eV an atom, which is looser than the default. Each energy had the default, and the program's search for lower electronic states. In a magnetic slab that search keeps the order of the slab's moments.", "r²SCAN+rVV10": "Converged in the same way in the same cell, with a cutoff of 510 eV. rev-vdW-DF2's points didn't give its barriers, so it had a search of its own, from those paths.", "RPBE": "Converged in the same way in the same cell, with a cutoff of 510 eV. rev-vdW-DF2's points didn't give its barriers, so it had a search of its own, from those paths.", "search": "The learned potential PET-MAD-S v1.6.0 and then PET-OMat-S v1.0.0, corrected to this case's 245 rev-vdW-DF2 points, proposed the structures. From 21 unlike places it found 24 sites and traced 59 paths between sites. Exchange with the surface's atoms isn't covered. Every energy here is DFT's, but which sites a saddle joins, and the stability of each point in other directions, rest on that corrected potential.", "left_out": "The energies have no zero-point or thermal part, and no spin–orbit coupling. The cell is neutral, and the surface has no defects but those named."}, "known_errors": ["Against 87 measured barriers on flat faces, mostly of metals, r²SCAN+rVV10's median error is 26% (0.08 eV), more often too high than too low, which misses our mark of 20%. Between cases that share an adatom or a substrate and differ by over 0.1 eV, it has the right order in 169 of 186 pairs, with a mean error of 47% of the mean difference. The measurements have errors too, and those of different laboratories sometimes differ severalfold. Only 9 of them aren't on metals (Ge(001), Si(001), TiO2(110), graphene), and there the median error is 31% (0.09 eV), or 26% in PBEsol.", "Against 26 measured adsorption energies of metal atoms, nearly all on metals, r²SCAN+rVV10's median error is 26% (0.53 eV; always guessing the measured median gives 15%), and it binds too strongly in 21. That misses our mark of 10%.", "A harder search from other starts, begun on another potential, was made for 19 random cases of this sort (4 slower ones, on the less symmetric faces above all, had not ended, and may do worse). It changed 1 of 18 barriers by over 0.03 eV (+0.12 eV), and 3 more had a value in only one of the searches. Rearranged structures are only met by chance, and it met one over 0.1 eV below the usual search's lowest in 4 of those cases. In one its lowest site was 0.1 eV (3%) lower.", "Thicker or wider slabs of this sort weren't tried with an adatom."], "meanings": "An adsorption energy is from the clean slab and the free atom, and is negative where the atom binds. A barrier for hopping is the highest saddle on the lowest route that was found from the adatom's lowest site to a copy of it, less that site's energy. A structure counts as rearranged, and not as a site, if an atom of the slab has left its place, or if the adatom lies over 2 Å below where it would touch the slab from above (by covalent radii).", "doubts": ["Some of these results are doubtful; see the notes after them."], "energies_eV": {"barrier for hopping, in the easiest direction": {"rev-vdW-DF2": 0.386}, "barrier for hopping, in any other direction": {"rev-vdW-DF2": 0.531}, "adsorption energy": {"rev-vdW-DF2": -4.919}, "adsorption energy in the rearranged structure": {"rev-vdW-DF2": -5.377}}, "not_found": ["RPBE has no barrier for hopping in the easiest direction, as its search was stopped before it had converged both the site and the saddle.", "The barrier for hopping in the easiest direction isn't given in r²SCAN+rVV10, as atoms of this thin slab's middle layer have come off the held one.", "The barrier for hopping in any other direction isn't given in r²SCAN+rVV10 and RPBE, as atoms of this thin slab's middle layer have come off the held one.", "The adsorption energy isn't given in r²SCAN+rVV10 and RPBE, as atoms of this thin slab's middle layer have come off the held one."], "routes_in_rev-vdW-DF2": {"barrier for hopping, in the easiest direction": "On the corrected potential the route has 22 moves, of 1.5, 0.3, 0.3, 1.3, 0.2, 0.3, 0.3, 0.2, 1.3, 0.3, 0.3, 0.3, 0.3, 1.3, 0.2, 0.3, 0.3, 0.2, 1.3, 0.3, 0.3 and 1.5 Å, and advances by (0.0, -6.2) Å. A move of under 0.3 Å is the surface's own rearrangement, such as a dimer's flip.", "barrier for hopping, in any other direction": "On the corrected potential the route has 19 moves, of 1.6, 0.3, 1.6, 0.3, 0.2, 1.3, 0.3, 0.3, 1.5, 1.6, 0.3, 1.5, 0.3, 0.3, 0.2, 1.3, 0.3, 0.3 and 1.5 Å, and advances by (12.4, 0.0) Å. A move of under 0.3 Å is the surface's own rearrangement, such as a dimer's flip."}, "sites_and_saddles_in_rev-vdW-DF2": {"lowest site": {"nearest_neighbours_A": "1 N at 2.03, 2 Ta at 2.96, 2 Ta at 3.12", "height_over_the_clean_slab's_outermost_atom_A": 1.56, "most_displaced_atom_of_the_slab": "N, by 0.14 Å", "adatom's_Bader_charge_e": 0.71, "adatom's_Hirshfeld_moment_muB": 0.0, "change_in_the_work_function_eV": -0.31, "atoms_around_the_adatom_A": "Zr 0.00 0.00 0.00; N 0.11 0.00 -2.02; Ta -1.61 1.54 -1.95; Ta -1.61 -1.54 -1.95; Ta 1.73 1.68 -1.98; Ta 1.73 -1.68 -1.97; N -3.16 0.00 -1.67; N 3.16 0.00 -1.76; N 0.04 3.14 -1.91; N 0.04 -3.14 -1.91; Ta -0.09 0.00 -4.12"}, "saddle of the hop in the easiest direction": {"energy_over_the_lowest_site_eV": 0.386, "nearest_neighbours_A": "1 N at 2.09, 1 N at 2.53, 2 Ta at 2.71", "height_over_the_clean_slab's_outermost_atom_A": 1.59, "most_displaced_atom_of_the_slab": "N, by 0.31 Å", "adatom's_Bader_charge_e": 0.83, "adatom's_Hirshfeld_moment_muB": 0.0, "change_in_the_work_function_eV": -0.3, "adatom's_rough_share_of_the_motion_along_the_path": 0.58, "atoms_around_the_adatom_A": "Zr 0.00 0.00 0.00; N 0.89 0.00 -1.89; N -2.17 0.00 -1.31; Ta -0.78 1.62 -2.03; Ta -0.78 -1.62 -2.03; Ta 2.54 1.67 -2.02; Ta 2.54 -1.67 -2.02; N 0.85 -3.15 -1.97; N 0.85 3.15 -1.97; Ta 0.73 0.00 -4.07"}, "saddle of the hop in another direction": {"energy_over_the_lowest_site_eV": 0.531, "nearest_neighbours_A": "1 N at 2.11, 1 N at 2.48, 2 Ta at 2.74", "height_over_the_clean_slab's_outermost_atom_A": 1.56, "most_displaced_atom_of_the_slab": "N, by 0.28 Å", "adatom's_Bader_charge_e": 0.85, "adatom's_Hirshfeld_moment_muB": 0.0, "change_in_the_work_function_eV": -0.28, "adatom's_rough_share_of_the_motion_along_the_path": 0.35, "atoms_around_the_adatom_A": "Zr 0.00 0.00 0.00; N -0.93 0.00 -1.90; N 2.04 0.00 -1.41; Ta 0.70 -1.72 -2.02; Ta 0.70 1.72 -2.02; Ta -2.62 -1.50 -1.99; Ta -2.62 1.50 -1.99; N -0.95 -3.17 -1.95; N -0.94 3.17 -1.95"}, "other site 1": {"energy_over_the_lowest_site_eV": 0.024, "nearest_neighbours_A": "1 N at 2.06, 1 N at 2.19, 1 Ta at 2.69, 1 Ta at 2.76", "height_over_the_clean_slab's_outermost_atom_A": 1.75, "most_displaced_atom_of_the_slab": "N, by 1.05 Å, with its neighbours 1 Ta at 2.00, 1 Zr at 2.06, 1 Ta at 2.31, 1 Ta at 2.38 Å", "adatom's_Bader_charge_e": 1.03, "adatom's_Hirshfeld_moment_muB": 0.0, "change_in_the_work_function_eV": -0.32, "atoms_around_the_adatom_A": "Zr 0.00 0.00 0.00; N 0.64 1.72 -0.95; N 0.02 -1.75 -1.32; Ta 1.65 -0.09 -2.12; Ta -1.57 -0.31 -2.25; Ta -1.15 2.64 -2.10; N -3.01 1.35 -2.12; Ta 1.69 2.89 -2.18; N -3.07 -1.83 -2.02; Ta -1.35 -3.24 -2.20; N 3.31 1.36 -2.11; N 3.19 -1.71 -2.05; Ta 1.50 -3.19 -2.19"}, "other site 2": {"energy_over_the_lowest_site_eV": 0.046, "nearest_neighbours_A": "1 N at 2.06, 1 N at 2.20, 1 Ta at 2.69, 1 Ta at 2.76", "height_over_the_clean_slab's_outermost_atom_A": 1.76, "most_displaced_atom_of_the_slab": "N, by 1.14 Å, with its neighbours 1 Ta at 2.01, 1 Zr at 2.06, 1 Ta at 2.30, 1 Ta at 2.39 Å", "adatom's_Bader_charge_e": 1.03, "adatom's_Hirshfeld_moment_muB": 0.0, "change_in_the_work_function_eV": -0.33, "atoms_around_the_adatom_A": "Zr 0.00 0.00 0.00; N 0.63 1.71 -0.95; N 0.04 -1.75 -1.34; Ta 1.65 -0.10 -2.13; Ta -1.56 -0.32 -2.25; Ta -1.14 2.63 -2.10; N -3.00 1.34 -2.08; Ta 1.69 2.89 -2.18; N 3.30 1.35 -2.08; Ta -1.34 -3.24 -2.21; N -3.08 -1.84 -2.08; Ta 1.51 -3.19 -2.19; N 3.20 -1.72 -2.09"}, "rearranged structure": {"energy_over_the_lowest_site_eV": -0.457, "nearest_neighbours_A": "1 N at 1.96, 2 Ta at 2.81, 1 N at 3.04, 2 Ta at 3.23", "height_over_the_clean_slab's_outermost_atom_A": 1.62, "most_displaced_atom_of_the_slab": "N, by 1.72 Å, with its neighbours 1 Zr at 1.96, 2 Ta at 2.05 Å", "adatom's_Bader_charge_e": 0.96, "adatom's_Hirshfeld_moment_muB": 0.0, "change_in_the_work_function_eV": -0.2, "atoms_around_the_adatom_A": "Zr 0.00 0.00 0.00; N -1.90 0.00 -0.51; Ta 0.87 -1.66 -2.09; Ta 0.87 1.66 -2.09; N 2.40 0.00 -1.87; Ta -2.15 1.46 -1.91; Ta -2.16 -1.46 -1.91; N -0.76 -3.14 -1.83; N -0.76 3.14 -1.83; Ta -0.84 0.00 -4.01"}}, "in_the_other_searches": {"r²SCAN+rVV10": {"lowest site": {"nearest_neighbours_A": "1 N at 2.15, 1 N at 2.16, 1 Ta at 2.77, 1 Ta at 2.78, 1 Ta at 3.06, 1 Ta at 3.07", "size_of_the_adatom's_moment_muB": 0.01}, "saddle of the easiest hop": {"nearest_neighbours_A": "1 N at 1.96, 1 Ta at 2.79, 1 Ta at 2.83, 1 Ta at 3.17", "size_of_the_adatom's_moment_muB": 0.02}}, "RPBE": {"lowest site": {"nearest_neighbours_A": "1 N at 2.12, 1 N at 2.14, 1 Ta at 2.80, 1 Ta at 2.82, 1 Ta at 3.14, 1 Ta at 3.18", "size_of_the_adatom's_moment_muB": 0.0}}}, "clean_surface": {"work_function_eV": {"rev-vdW-DF2": 3.69, "r²SCAN+rVV10": 3.33, "RPBE": 3.24}, "top_layer's_d_band_centre_from_the_Fermi_level_eV": {"rev-vdW-DF2": {"Ta": 0.46}}, "largest_Hirshfeld_moment_of_an_atom_muB": {"rev-vdW-DF2": 0.0, "r²SCAN+rVV10": 0.34, "RPBE": 0.0}}, "free_atom": {"moment_muB": {"rev-vdW-DF2": 2.0, "r²SCAN+rVV10": 4.0, "RPBE": 2.0}, "note": "Each is that method's lowest state, while the real atom has 2 unpaired electrons (by ASE's table)."}, "notes_on_the_results": {"doubts": ["A structure from another search, in which atoms of this thin slab's middle layer have come off the held one, lies 0.72 eV lower in rev-vdW-DF2. It isn't counted as a site.", "The search in r²SCAN+rVV10 and RPBE ended with a site or path that DFT hadn't converged and that might change a barrier.", "The search in RPBE stopped at its limit of paths or time, with rival routes untraced, so a barrier may be too high, and the direction that is called the easiest is only the easiest that was found.", "rev-vdW-DF2 converged on a lower minimum than the one given, which the search's last paths don't include, so it may have missed a lower site.", "On the corrected potential, an endless route that avoids the lowest site has its top above that site by only 0.16 eV in rev-vdW-DF2. So diffusion over long distances may need less than the barrier here, which includes leaving that site.", "The search met a structure in which the atom has gone beneath the surface, or displaced or reacted with its atoms, and which is 0.46 eV lower in rev-vdW-DF2 and 0.23 eV lower in RPBE. So any barriers are those of a metastable adatom, and the barrier to that structure, which wasn't calculated, may be lower.", "In rev-vdW-DF2 and RPBE a path between sites that is lower than the hop leads down into a rearranged structure, on the corrected potential. It wasn't counted as a hop, so the atom may well sink or react before it hops, and no rates are given.", "For the saddle of the hop in another direction, the program warned in r²SCAN+rVV10 that it couldn't confirm the electronic state as the lowest.", "The clean slab is magnetic in r²SCAN+rVV10 (up to 0.34 μB on an atom), but not in rev-vdW-DF2 and RPBE. That magnetism may be an error of the functional, which its values then carry."]}, "run_times": ["r²SCAN+rVV10 relaxation of a clean slab (96 atoms): 7,028 s on 16 vCPUs (AMD EPYC).", "rev-vdW-DF2 relaxation of a clean slab, 2 runs (96 atoms): 578 to 790 s each on 16 vCPUs (AMD EPYC).", "search for sites and paths on the learned potential PET-MAD-S v1.6.0 (97 atoms): 1,724 s on 8 vCPUs (AMD EPYC).", "rev-vdW-DF2 single points that steer the search in the DFT code, 22 runs (97 atoms): 103 to 1,166 s each on 16 vCPUs (AMD EPYC, AMD EPYC 9755, Intel Xeon, Intel Xeon 6975P-C).", "search for sites and paths on the learned potential PET-OMat-S v1.0.0, corrected to the DFT points so far, 42 runs (97 atoms): 672 to 15,315 s each on 16 vCPUs (AMD EPYC, Intel Xeon).", "rev-vdW-DF2 points that settle a minimum, and its search for lower states, in the DFT code, 21 runs (97 atoms): 819 to 3,207 s each on 16 vCPUs (AMD EPYC, Intel Xeon).", "rev-vdW-DF2 points that settle a saddle, and its search for lower states, in the DFT code, 8 runs (97 atoms): 1,015 to 3,079 s each on 16 vCPUs (AMD EPYC, Intel Xeon).", "rev-vdW-DF2 single points that steer the search in the DFT code (97 atoms): 12 s on one H100.", "rev-vdW-DF2 points that settle a minimum, and its search for lower states, in the DFT code, 5 runs (97 atoms): 64 to 90 s each on one H100.", "rev-vdW-DF2 points that settle a saddle, and its search for lower states, in the DFT code, 3 runs (97 atoms): 59 to 74 s each on one H100.", "rev-vdW-DF2 single point of a clean slab, with the search for lower states, in the DFT code (96 atoms): 542 s on 16 vCPUs (AMD EPYC).", "rev-vdW-DF2 states of a free atom in the DFT code (1 atoms): 83 s on 8 vCPUs (AMD EPYC).", "rev-vdW-DF2 single points for the adatom's vibrations in the DFT code, 2 runs (97 atoms): 33 s each on one H100.", "r²SCAN+rVV10 single point of a clean slab, with the search for lower states, in the DFT code (96 atoms): 89 s on one H100.", "r²SCAN+rVV10 states of a free atom in the DFT code (1 atoms): 112 s on 8 vCPUs (AMD EPYC).", "r²SCAN+rVV10 points that settle a minimum, and its search for lower states, in the DFT code, 6 runs (97 atoms): 169 to 336 s each on one H100.", "r²SCAN+rVV10 points that settle a saddle, and its search for lower states, in the DFT code, 45 runs (97 atoms): 93 to 1,190 s each on one H100.", "r²SCAN+rVV10 single points that steer the search in the DFT code, 90 runs (97 atoms): 43 to 156 s each on one H100.", "RPBE relaxation of a clean slab, 2 runs (96 atoms): 728 to 980 s each on 16 vCPUs (AMD EPYC).", "RPBE single point of a clean slab, with the search for lower states, in the DFT code (96 atoms): 894 s on 16 vCPUs (AMD EPYC).", "RPBE states of a free atom in the DFT code (1 atoms): 33 s on 8 vCPUs (AMD EPYC).", "RPBE points that settle a minimum, and its search for lower states, in the DFT code, 15 runs (97 atoms): 72 to 185 s each on one H100.", "RPBE points that settle a saddle, and its search for lower states, in the DFT code, 26 runs (97 atoms): 46 to 387 s each on one H100.", "RPBE single points that steer the search in the DFT code, 66 runs (97 atoms): 11 to 45 s each on one H100."]}